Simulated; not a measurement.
{"formula": "ZrPd5P", "space_group": "P4/mmm", "property": "electric field gradients and quadrupole couplings", "method": {"name": "r²SCAN", "program": "dft", "known_error": "In our tests on 74 crystals, 83 quadrupole couplings of various elements lay typically 10% from the measured ones, and within 25% four times in five, though small ones can be far off."}, "notes": ["The gradients are for atoms at rest. Vzz is the tensor's principal value of largest size. A coupling is the size of eQVzz/h, for the isotope's tabulated quadrupole moment Q (Stone, IAEA, INDC(NDS)-0833, 2021). A site's number counts its element's sites in the structure's order."], "caution": "Some of these results are doubtful; see the notes after them.", "structure": {"cell": {"a": 3.982, "c": 6.918}, "sites": [["Zr", "1a", 0, 0, 0], ["Pd", "1c", 0.5, 0.5, 0], ["Pd", "4i", 0, 0.5, 0.2934], ["P", "1d", 0.5, 0.5, 0.5]], "relaxed_in": "r²SCAN", "starting_structure": "a calculated one from the Alexandria database"}, "values": {"sites": {"Zr": {"Vzz_1e21_V_per_m2": 0.17, "asymmetry": 0.0, "Vzz_axis": "along c", "isotope": "91Zr", "quadrupole_coupling_size_MHz": 0.736, "highest_NQR_line_MHz": 0.221}, "Pd1": {"Vzz_1e21_V_per_m2": null}, "Pd2": {"Vzz_1e21_V_per_m2": null}, "P": {"Vzz_1e21_V_per_m2": 3.31, "asymmetry": 0.0}}}, "ground_state": {"method": "r²SCAN", "program": "dft", "energy_above_hull_meV_per_atom": 0, "magnetic_order": "none"}, "notes_on_the_results": {"notes": ["In 10²¹ V/m², Vzz comes out as −7.8 (asymmetry 0.00) at Pd1 and +2.63 (asymmetry 0.64) at Pd2. That isn't given as a value, since it's what is left of large parts that cancel, on which our codes have disagreed.", "At Zr, a coarser mesh of k-points changes the gradient by 11%.", "At P, a coarser mesh of k-points may change the gradient by up to a quarter, or by 0.04 × 10²¹ V/m² where it is small."]}, "run_times": {"this_property": ["r²SCAN single point with electric field gradients (7 atoms, 3,584 k-points): 16 s on 16 vCPUs (AMD EPYC).", "r²SCAN single point with electric field gradients (7 atoms, 1,690 k-points): 29 s on 4 vCPUs (AMD EPYC).", "Together these used 6.2 vCPU-minutes."]}}